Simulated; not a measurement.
{"formula": "SnSeS", "space_group": "P6_3mc", "property": "relaxed structure and formation energy", "method": {"name": "r²SCAN+rVV10", "program": "dft", "known_error": "On layered crystals in our tests, it missed measured formation enthalpies by 0.08 eV per atom and volumes by 1.9% on average. Its competing phases and elements may have used any of our builds. Put on one zero, their energies agreed within 0.13 meV per atom in nine of ten, but about one magnetic run in fifty ended in another state."}, "notes": ["The values with spin–orbit coupling rest on a further run, with no atom moved. All the others leave it out.", "The hull is built from a list of measured and predicted phases of these elements, in the same method. Most of those were relaxed by a learned potential and then loosely by DFT, which in a few left the potential's cell as it was.", "The formation energy is relative to grey Sn, trigonal Se and orthorhombic S₈.", "With spin–orbit coupling a gap in r²SCAN+rVV10 is usually too narrow, so it needn't be nearer the real one than the gap without."], "caution": "Some of these results are doubtful; see the notes after them.", "structure": {"cell": {"a": 3.745, "c": 12.155}, "sites": [["Sn", "2b", "1/3", "2/3", 0], ["Se", "2a", 0, 0, 0.131], ["S", "2b", "1/3", "2/3", 0.3809]], "relaxed_in": "r²SCAN+rVV10", "before_relaxation": {"source": "a calculated one from the Open Quantum Materials Database", "space_group": "Cmc2_1", "cell": {"a": 3.774, "b": 6.548, "c": 13.324}, "sites": [["Sn", "4a", 0, 0.2206, 0], ["Se", "4a", 0, 0.4459, 0.3784], ["S", "4a", 0, 0.1133, 0.6097]]}}, "values": {"formation_energy_eV_per_atom": -0.469, "energy_above_hull_meV_per_atom": 13, "cohesive_energy_eV_per_atom": 3.55, "band_gap_eV": 1.04, "gap_is_direct": false, "least_direct_gap_eV": 1.35, "density_g_per_cm3": 5.17, "volume_Å3_per_atom": 24.6, "magnetic_order": "none", "formation_energy_with_spin_orbit_eV_per_atom": -0.464, "band_gap_with_spin_orbit_eV": 0.92, "least_direct_gap_with_spin_orbit_eV": 1.34, "dimensions_of_bonding": 2, "is_polar": true, "nearest_neighbours_Å": {"Sn–S": 2.6, "Sn–Se": 2.69}, "neighbours": {"Sn": "3 S at 2.60 Å and 3 Se at 2.69 Å [SnS₃Se₃ octahedron]", "Se": "3 Sn at 2.69 Å", "S": "3 Sn at 2.60 Å"}, "shortest_distances_of_other_pairs_Å": {"Sn–Sn": 3.74}, "lowest_mixture_of_other_formulas": [{"formula": "SnS2", "space_group": "P-3m1", "share_of_atoms": 0.5, "formation_energy_eV_per_atom": -0.521, "structure_is_from": "the Materials Project"}, {"formula": "SnSe2", "space_group": "P-3m1", "share_of_atoms": 0.5, "formation_energy_eV_per_atom": -0.443, "structure_is_from": "the Materials Project"}], "energy_above_that_mixture_meV_per_atom": 13}, "measured": ["Measured on SnSSe (alloy, P-3m1): band gap 1.59 eV (nanostructure, diffuse reflectance)."], "notes_on_the_results": {"notes": ["DFT reaches this structure both by itself and after a learned potential has taken the relaxation's first steps. No distortion of lower symmetry was looked for, except any that an order of spins or orbitals brings, so the crystal may be unstable against one.", "The crystal's relaxation began in space group Cmc2_1 with 6 atoms in the primitive cell, and ended within 0.03 Å of the higher symmetry of space group P6_3mc.", "Through its 3 Se and 3 S, Sn shares edges with 6 Sn.", "The strongest bonds, judged by their lengths, form layers, and the shortest contact between those is Se–S at 3.73 Å.", "Another structure of this formula, one from OQMD in space group Pmn2_1, lies 8 meV per atom below the crystal. That structure has a formation energy of −0.477 eV per atom and 24.8 Å³ per atom, and is listed with 12 atoms in its primitive cell. On its own mesh of k-points, that structure's gap is 1.0 eV in r²SCAN+rVV10 (a full calculation, which looks between those k-points, may find it up to 1 eV narrower, or closed).", "No moments survive from a start with parallel spins.", "The band gap is indirect, from a point near k = (0.1, 0, 0) to M. The least direct gap lies at M. Here k is in the reciprocal axes of the conventional cell.", "At its size, the gap in r²SCAN+rVV10 is typically 20 to 40% too narrow, by our tests, and can be under half the real one."]}, "run_times": {"relaxation_and_ground_state": ["The learned potential PET-MAD, first guess at the structure, which DFT may not use (6 atoms): 13 s on 4 vCPUs (AMD EPYC).", "r²SCAN+rVV10 single point, 3 runs (6 atoms): from 4 s (54 k-points) to 13 s (72 k-points, spin-polarised) on 4 vCPUs (AMD EPYC), summing to 29 s.", "r²SCAN+rVV10 relaxation, 5 runs (6 atoms): from 10 s (72 k-points, 2 steps) to 17 s (60 k-points, 7 steps) on 4 vCPUs (AMD EPYC), summing to 73 s.", "r²SCAN+rVV10 relaxation (6 atoms, 300 k-points, 6 steps): 9 s on 16 vCPUs (AMD EPYC).", "r²SCAN+rVV10 single point with band energies, 2 runs (6 atoms, 72 k-points): 6 s (bands at 26 k-points) and 8 s (bands at 64 k-points) on 4 vCPUs (AMD EPYC).", "r²SCAN+rVV10+SOC single point with band energies (6 atoms, 54 k-points, bands at 9 k-points): 10 s on 4 vCPUs (AMD EPYC).", "r²SCAN+rVV10+SOC single point with band energies (6 atoms, 54 k-points, with a search for the band edges over many further k-points): 8 s on 16 vCPUs (AMD EPYC).", "Together these used 14 vCPU-minutes."]}}